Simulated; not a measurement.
{"formula": "KBe2(BO3)F2", "space_group": "R32", "property": "elastic stiffness", "method": {"name": "r²SCAN, from the stresses under strains of about 1% with the atoms relaxed, at 0 K", "program": "dft", "known_error": "In our tests of r²SCAN on semiconductors and insulators without moments, the bulk modulus was typically 6% from the measured one (167 crystals), and the shear modulus 4%, mostly too high (57)."}, "notes": ["The constants are the independent ones, in Voigt's notation, with x along a and y in the plane of a and b.", "The first three moduli are a polycrystal's, as Hill's means of Reuss's and Voigt's bounds, and they give the sound speeds and the Debye temperature. The hydrostatic bulk modulus is a single crystal's, in the limit of zero pressure. The minimum conductivity is Cahill's estimate of what vibrations alone would carry in the same solid fully disordered, at high temperature, and isn't the crystal's.", "An elastically stable crystal can still have unstable vibrations.", "The remaining notes are on the crystal's structure and ground state.", "The gap in r²SCAN is typically 20 to 30% too narrow, by our tests."], "caution": "Some of these results are doubtful; see the notes after them.", "structure": {"cell": {"a": 4.425, "c": 18.535}, "sites": [["K", "3a", 0, 0, 0], ["Be", "6c", 0, 0, 0.1976], ["B", "3b", 0, 0, 0.5], ["O", "9e", 0.6906, 0, 0.5], ["F", "6c", 0, 0, 0.2797]], "relaxed_in": "r²SCAN", "starting_structure": "a measured one from the Crystallography Open Database"}, "values": {"bulk_modulus_GPa": 53.7, "shear_modulus_GPa": 40.7, "young_modulus_GPa": 97.5, "poisson_ratio": 0.2, "elastically_stable": true, "elastic_constants_GPa": {"C11": 240, "C12": 65.6, "C13": 19.2, "C33": 28.4, "C44": 21.9, "C14": 6.5}, "density_g_per_cm3": 2.44, "hydrostatic_bulk_modulus_GPa": 27.8, "bulk_modulus_bounds_GPa": [27.8, 79.6], "shear_modulus_bounds_GPa": [28.2, 53.2], "universal_anisotropy_index": 6.3, "bulk_over_shear_modulus": 1.32, "young_moduli_along_x_y_z_GPa": [212, 212, 26.0], "linear_compressibilities_along_x_y_z_per_TPa": [1.16, 1.16, 33.6], "longitudinal_sound_speed_km_per_s": 6.65, "transverse_sound_speed_km_per_s": 4.09, "mean_sound_speed_km_per_s": 4.51, "debye_temperature_K": 592, "minimum_lattice_thermal_conductivity_W_per_m_K": 1.6}, "measured": ["The measured bulk modulus is 32 GPa, with its pressure derivative fixed at 4, at room temperature, by x-ray diffraction under pressure, on a powder (Yu et al., Scientific Reports, 2017).", "A bulk modulus that is fitted to volumes under pressure depends on how fast the fit lets it rise with pressure, and can be off by several per cent. At room temperature it also tends to lie below its value at 0 K.", "Measured: bulk modulus 32 GPa (synchrotron powder XRD to 9.7 GPa).", "Measured: density 2.4 g/cm³ (single crystal).", "Measured: density 2.41 g/cm³ (single crystal)."], "ground_state": {"method": "r²SCAN", "program": "dft", "energy_above_hull_meV_per_atom": 0, "magnetic_order": "none"}, "notes_on_the_results": {"notes": ["The crystal is so anisotropic that its polycrystal's moduli are only a rough guide."]}, "run_times": {"this_property": ["r²SCAN relaxation in a fixed cell for the elastic constants, 4 runs (9 atoms, 196 k-points): from 10 s to 13 s (both of those: 5 steps) on 16 vCPUs (AMD EPYC), summing to 46 s.", "r²SCAN relaxation in a fixed cell for the elastic constants (9 atoms, 196 k-points, 1 step): 8 s on 4 vCPUs (AMD EPYC).", "Together these used 13 vCPU-minutes."]}}